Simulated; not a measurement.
{"formula": "Ge", "space_group": "Fd-3m", "property": "the elastic constants, and the bulk, shear and Young's moduli", "method": {"name": "small strains, starting from the crystal as relaxed in r²SCAN", "program": "our DFT code", "run_in": "r²SCAN", "as_run": ["Our DFT code strained the relaxed crystal, in r²SCAN."], "in_general": "The cell is strained slightly along each independent direction, its atoms are relaxed, and the elastic constants are read from the stresses, in the ground state's own method and magnetic order. The moduli are Hill's means for a dense polycrystal at 0 K. They say how a perfect crystal gives at first, and nothing of when it yields or breaks. Our DFT code, VASP or ABINIT gives the forces and stresses, and our own scripts fit the constants to them. Outside our DFT code they also relax the atoms, and they correct VASP's stress for its cutoff."}, "notes": ["Our DFT code strained the relaxed crystal, in r²SCAN."], "structure": {"origin_choice": 2, "cell": {"a": 5.673}, "sites": [["Ge", "8a", 0.125, 0.125, 0.125]], "relaxed_in": "r²SCAN", "starting_structure": "a measured one from the Crystallography Open Database"}, "values": {"bulk_modulus_in_GPa": 71, "shear_modulus_in_GPa": 55, "Young's_modulus_in_GPa": 132}, "notes_on_the_results": {"notes": ["Elastic constants in GPa (atoms relaxed under strains of about 1%): C₁₁ = 126, C₁₂ = 44.1, C₄₄ = 67.3.", "A polycrystal, by Hill's mean: bulk modulus 71.5 GPa, shear modulus 55.2 GPa, Young's modulus 132 GPa, Poisson's ratio 0.19."]}, "run_times": {"this_calculation": ["Our DFT code, r²SCAN relaxation in a fixed cell for the elastic constants, 2 runs (2 atoms, 20×20×20 k-mesh, 3 steps): 11 to 12 s each on 16 vCPUs (Intel Xeon)."]}}